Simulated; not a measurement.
{"formula": "Sr2MnTeO6", "space_group": "P2_1/c", "property": "Bader charges", "method": {"name": "r²SCAN+U (U = 1.7 eV on Mn), with Bader's analysis of the density", "program": "our DFT code", "known_error": "In our tests on over 100 crystals, our DFT code's and VASP's mean charges of an element differed by 0.01 e in the median, and by about 0.3 e at most, in perchlorates, where our DFT code's match a calculation with all the electrons."}, "notes": ["A Bader charge is not an oxidation state: in a salt it's usually smaller, and in an alloy it also counts how the atoms share the space.", "Our own script averages the atoms' charges, and gives any maximum of the density on a bond between two like atoms of a non-metal or metalloid to those atoms.", "The values leave out spin–orbit coupling.", "The remaining notes are on the crystal's structure and ground state.", "In our tests on oxides of divalent Mn or Ni, the gap in r²SCAN with a U was mostly too narrow, by up to 1.8 eV.", "r²SCAN+U can choose the wrong magnetic order, or give one to a crystal that really has none."], "values": {"mean_charges_e": {"Sr": 1.64, "Mn": 1.59, "Te": 3.38, "O": -1.37}, "mean_basin_volumes_Å3": {"Sr": 16.1, "Mn": 9.3, "Te": 8.4, "O": 13.4}}, "structure": {"cell": {"a": 5.704, "b": 5.691, "c": 9.842, "beta": 125.31}, "sites": [["Sr", "4e", 0.2541, 0.0224, 0.75], ["Mn", "2a", 0, 0, 0], ["Te", "2d", 0.5, 0, 0.5], ["O", "4e", 0.2035, 0.0099, 0.2633], ["O", "4e", 0.2678, 0.71, 0.0309], ["O", "4e", 0.3247, 0.2347, 0.0319]], "relaxed_in": "r²SCAN+U (U = 1.7 eV on Mn)", "starting_structure": "a calculated one from the Materials Project"}, "ground_state": {"method": "r²SCAN+U", "program": "our DFT code", "energy_above_hull_meV_per_atom": 0, "magnetic_order": "antiferromagnetic"}, "run_times": {"this_property": ["Our DFT code, r²SCAN+U single point with Bader charges (20 atoms, 150 k-points, spin-polarised): 56 s on 16 vCPUs (AMD EPYC)."]}}